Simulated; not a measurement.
{"property": "binding energies and charge levels of a defect pair", "host": "zinc-blende GaAs", "formula": "GaAs", "space_group": "F-43m", "defect": "Mg on a site of Ga next to N on a site of As", "symbol": "Mg_Ga–N_As", "method": "The defects' values and the gaps are calculated by DFT, and not measured. The main ones are the hybrid HSE06's, with r²SCAN's beside them where those were obtained. The program is the DFT code, a plane-wave PAW code, at 420 eV, with one mean-value k-point in each supercell. In every functional the cell is held at r²SCAN's lattice, and the host's sites and the distances between them are r²SCAN's. At each charge r²SCAN relaxed many starts in the small cell (sites, bonds made or broken, spins and random moves), and the best of those in the main cell. HSE06 then relaxed the best few at the charges that might be stable, with further starts where a carrier might settle on one atom. In the main cell the lowest states' energies add r²SCAN's change from that k-point to a 2×2×2 mesh. Charged cells have Kumagai and Oba's correction (Phys. Rev. B 89, 195205), by our own code, with the static permittivity. Band edges are the perfect crystal's in the same functional, a hybrid's from a coarse mesh plus r²SCAN's change to a fine one, and they aren't shifted to the measured gap. As a check of the size, r²SCAN's lowest structures were relaxed again in the large cell. There is no spin–orbit coupling, dispersion term or vibrational energy. Each run's spin is collinear and fixed. Open shells with no net spin were tried only on dangling bonds in a covalent crystal, or where some moments had turned over by themselves. Holes on separate anions were mostly tried only with parallel spins, so their net spin is undecided.", "known_error": "Against 60 measured levels of pairs, most of them in Si and none a deep one in an oxide, this method's HSE06 missed by 0.09 eV on average and by at most 0.42, so close levels or spins may be in the wrong order, and 14 of the 60 came out metastable or at or beyond a band's edge. Against 18 measured binding energies HSE06 missed by 0.21 eV on average and by at most 0.74, nearly always binding too strongly. Other functionals' values weren't checked against measurements. Levels in wide-gap oxides and nitrides are probably less sure, since they move with the share of exact exchange. The large cell moved about 95% of r²SCAN's levels and bindings by 0.09 eV or less, though it tends to move a layered host's further. Searching 61 defects again, with three times the random moves, found a lower state in HSE06 for 5 of them, by 0.2 to 0.5 eV, and at 7 of 183 stable charges.", "definitions": "The two parts are nearest neighbours of their kinds of site, and an interstitial lies beside its partner or on an atom beside it. A binding energy is the separate parts' energy less the pair's, so it's positive where they attract. At a fixed charge the parts share it in the cheapest way that their counted states allow, which may leave a hole (h⁺) or an electron (e⁻) to the crystal. At a given Fermi level each has its own stable charge, and electrons come and go at that level. A neutral defect is the lowest of its neutral state and its charged ones with their carriers given to the crystal, at the band's edge or self-trapped. Each charge has the lowest sites, shape and spin that were found for it, so a level may join states on unlike sites. Levels are thermodynamic. Stable charges, structures and unlabelled values are HSE06's. A level at or just beyond an edge is of a localised state, and may lie inside the real gap, above all where HSE06's is too narrow. Another functional's values are for the same charges, from its own valence band, and may lie outside its own gap. They're left out where no such state was obtained in it, or its lowest isn't counted. A state isn't counted if a carrier has over 30% of its weight spread on the far half of the atoms, so shallow, hydrogen-like levels are missing, and such a donor or acceptor shows as charged across the gap. Nor is one in which the host breaks down at an extreme charge, by joining its anions with more holes than the parts bring or by further atoms leaving their sites, though most that have a milder charge's shape do count, as do most pairs with v_O at +2. Such states weren't searched in full. A state's energy is its cell's less the perfect cell's, with its electrons exchanged at the valence band's top and no reservoir for its atoms. Its nearest atoms are in Å from its middle. An atom's moment is the spin in its share of the cell, which can be a neighbour's dangling bond's. A small v is a vacancy.", "notes_with_values_in_HSE06_unless_they_name_another_method": [], "band_gap_eV": {"HSE06": 1.35, "r2SCAN": 0.96}, "binding_energies": {"at_fixed_charge": [{"reaction": "Mg_Ga(-1) + N_As(0) → Mg_Ga–N_As(-1)", "binding_eV": {"HSE06": 0.85, "r2SCAN": 0.84, "r2SCAN_in_the_large_cell": 0.83}}], "by_fermi_level_in_HSE06": [{"fermi_level": "the valence band's top", "reaction": "Mg_Ga(-1) + N_As(0) → Mg_Ga–N_As(-1)", "binding_eV": {"HSE06": 0.85}}, {"fermi_level": "mid-gap", "reaction": "Mg_Ga(-1) + N_As(0) → Mg_Ga–N_As(-1)", "binding_eV": {"HSE06": 0.85}}, {"fermi_level": "the conduction band's bottom", "reaction": "Mg_Ga(-1) + N_As(0) → Mg_Ga–N_As(-1)", "binding_eV": {"HSE06": 0.85}}], "between_neutral_defects_in_HSE06": {"binding_eV": {"HSE06": 0.85}, "with_their_carriers_in_the_crystal": ["Mg_Ga–N_As(-1)", "Mg_Ga(-1)"]}, "further_apart_in_r2SCAN": {"charge": -1, "about": "Some pairings beyond nearest neighbours, on the nearest pair's kinds of site, each relaxed once at its spin, with no search. A negative energy means that it's bound more strongly.", "pairings": [{"sites_apart_Å": 4.7, "energy_above_the_nearest_pair_eV": {"r2SCAN": 0.9}}]}}, "stable_charges_in_HSE06": [-1], "charge_transition_levels": [], "parts_alone": {"Mg_Ga": {"stable_charges_in_HSE06": [-1], "charge_transition_levels": []}, "N_As": {"stable_charges_in_HSE06": [0], "charge_transition_levels": []}}, "states": [{"method": "HSE06, with r²SCAN's change to the finer mesh in its energy", "charge": -1, "stable_for_fermi_levels_eV": [0.0, 1.35], "net_spin_μB": 0, "structure": "One Mg lies 0.54 Å from a 4-fold site of Ga, with 1 N at 2.12 Å, 3 As at 2.62 Å and 3 Ga at 3.30 Å. One N lies on a 4-fold site of As, with 3 Ga at 2.01 Å and 1 Mg at 2.12 Å. Those two atoms are 2.12 Å apart.", "energy_eV": {"HSE06": 6334.19}, "of_which_Kumagai_Oba_correction_eV": 0.14, "nearest_atoms": ["Mg -0.61 -0.61 -0.61", "N 0.61 0.61 0.61", "Ga 1.72 1.72 -0.64", "Ga -0.64 1.72 1.72", "Ga 1.72 -0.64 1.72", "As 0.48 -2.29 -2.30", "As -2.30 -2.29 0.48", "As -2.29 0.48 -2.29"]}], "search": {"charges_tried": [-3, -2, -1, 0, 1], "r2SCAN_relaxations_in_the_small_cell": 230, "r2SCAN_relaxations_in_the_main_cell": 7, "HSE06_relaxations": 1}, "host_crystal": {"lattice": "relaxed in r²SCAN", "primitive_cell_Å": ["2.8335 -2.8335 0.0000", "-2.8335 0.0000 -2.8333", "2.8335 2.8335 0.0000"], "atoms_Å": ["Ga 0.0000 0.0000 0.0000", "As 1.4167 -1.4167 -1.4167"], "static_permittivity_in_r2SCAN_xx_yy_zz": [13.6, 13.6, 13.6], "supercells": {"small": {"atoms": 64, "nearest_image_Å": 11.3}, "main": {"atoms": 216, "nearest_image_Å": 17.0, "matrix": [[3, 6, 3], [3, 0, 3], [3, 0, -3]], "k_point": [0.23, -0.23, -0.25]}, "large": {"atoms": 440, "nearest_image_Å": 23.7}}}, "run_times": ["search of many r²SCAN relaxations, four at a time, in the small cell, 8 runs (64 atoms): 618 to 2,152 s each on 16 vCPUs (AMD EPYC).", "r²SCAN relaxation, in the main cell: 72 s on 32 vCPUs (AMD EPYC).", "r²SCAN relaxation, in the main cell, 8 runs: 7 to 12 s each on one H100.", "HSE06 band edges, in the primitive cell (2 atoms): 15 s on 32 vCPUs (AMD EPYC).", "r²SCAN band edges, in the primitive cell, 2 runs (2 atoms): 6 to 25 s each on 32 vCPUs (AMD EPYC).", "HSE06 relaxation, in the main cell, 2 runs: 16 to 19 s each on one H100.", "r²SCAN single point, in the main cell on 2×2×2 k-points: 273 s on 32 vCPUs (AMD EPYC).", "r²SCAN single point, in the main cell on 2×2×2 k-points, 3 runs: 11 to 12 s each on one H100.", "r²SCAN single point, in the main cell: 5 s on one H100.", "r²SCAN relaxation, in the large cell, 2 runs: 14 to 20 s each on one H100."]}